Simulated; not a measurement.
{"material": "amorphous Sr₀.₈In₀.₂O₀.₆₇N₀.₂₉ on 4H-SiC", "family": "amorphous insulators on GaN and silicon carbide", "design": {"channel": "4H-SiC", "host": "Sr", "guest": "In", "share": 0.2, "nitrogen": 0.3}, "what": "one cell of amorphous Sr₀.₈In₀.₂O₀.₆₇N₀.₂₉", "formula": "In11Sr43N15O37", "method": "Quenched from the melt with the learned potential PET-MAD, which also gave the vibrations, and relaxed with its cell in r²SCAN (our DFT code). The gap with vibrations is from one snapshot, so its difference from the gap at rest is noisy. A gap is at Γ. It passes over one filled level for every 20 anions, and up to as many empty ones that are spread over fewer than ten atoms. The optical permittivity is from r²SCAN in VASP.", "check_against_measurements": {"summary": "Barriers for holes were compared with 18 photoemission values from three groups, mostly of simple oxides on GaN. A change of insulator within one group's values was 0.63 eV off, against 1.03 eV for predicting no change, but among the metal oxides alone it was hardly better than predicting no change. Barriers for electrons failed the same check (1.6 eV off, no better than no change), and oxynitrides, the interface's own dipole and the other properties are unchecked.", "properties": {"barrier for holes": {"bar": "missed, with an error in a change of 0.63 eV, where 0.5 was allowed and predicting no change gives 1.03", "least_change_taken_as_resolved": "0.65 eV"}}, "failed": {"barrier for electrons": "an error in a change of 1.63 eV, against a bar of 0.50 and 1.60 for predicting no change"}}, "known_limit": "Against 12 measured cases on GaN and SiC, ten of this method's conduction edges were within about 0.8 eV, as often high as low. MgO's was about 3 eV too low, and that of an oxide of Al and Ti 1.5 eV too high. So a change in the barrier for electrons between insulators was no better than predicting none.", "caveats": ["By our own rule, a cell is partly crystallised if its cations' strongest Bragg peak is over half a perfect crystal's. Glassy ones have 0.15 to 0.4 of it, and some lie between.", "The hybrid's gaps of these glasses can miss those of real films by about 2 eV either way. Silica's is 9.9 eV against a measured 8.9 (Afanas'ev and Stesmans, 2000), and MgO's barriers on GaN are 2.3 eV for holes and 0.1 for electrons, against a measured 1.2 and 2.8 (Supardan and colleagues, 2019)."], "quench_ps": 13.8, "partly_crystallised": false, "gap_ev": {"r2scan": 1.094, "hse06": 1.778, "dielectric_dependent_pbe0": 2.313, "dielectric_dependent_pbe0_with_vibrations": 2.297}, "cations": {"In": {"anions_around": 3.818, "median_bond_angstrom": 2.148}, "Sr": {"anions_around": 5.163, "median_bond_angstrom": 2.551}}, "largest_force_left_ev_angstrom": 0.024, "structure_from_learned_potential": {"lattice_angstrom": [[12.737, 0.0, 0.0], [0.0, 12.737, 0.0], [0.0, 0.0, 12.737]], "sites_fractional": [["Sr", 0.2296, 0.7183, 0.9988], ["Sr", 0.2001, 0.0555, 0.5668], ["Sr", 0.1915, 0.4996, 0.1302], ["O", 0.0986, 0.6364, 0.6025], ["In", 0.4516, 0.9848, 0.5625], ["In", 0.8629, 0.4779, 0.4451], ["In", 0.2967, 0.1491, 0.2369], ["Sr", 0.4246, 0.9225, 0.2868], ["Sr", 0.0321, 0.0289, 0.3402], ["Sr", 0.7536, 0.168, 0.8226], ["O", 0.2506, 0.7338, 0.38], ["O", 0.2589, 0.274, 0.1281], ["O", 0.0658, 0.928, 0.5056], ["Sr", 0.6204, 0.6849, 0.4831], ["O", 0.7339, 0.5305, 0.5416], ["O", 0.1297, 0.4319, 0.2991], ["O", 0.2294, 0.1456, 0.4024], ["Sr", 0.5699, 0.1626, 0.2768], ["O", 0.9229, 0.5628, 0.7573], ["Sr", 0.6278, 0.4284, 0.2852], ["O", 0.3252, 0.905, 0.6289], ["N", 0.4084, 0.2544, 0.3083], ["O", 0.8218, 0.4137, 0.2959], ["Sr", 0.9605, 0.9543, 0.8565], ["Sr", 0.8887, 0.9407, 0.5802], ["N", 0.5101, 0.0397, 0.4186], ["O", 0.8024, 0.0668, 0.463], ["O", 0.0957, 0.6645, 0.1495], ["O", 0.4427, 0.422, 0.6649], ["N", 0.9541, 0.3969, 0.5617], ["O", 0.5732, 0.1712, 0.905], ["O", 0.1181, 0.2088, 0.6146], ["Sr", 0.5997, 0.3916, 0.5402], ["Sr", 0.9017, 0.6826, 0.6048], ["Sr", 0.3215, 0.9686, 0.0409], ["Sr", 0.6042, 0.0325, 0.0323], ["Sr", 0.1188, 0.3126, 0.4571], ["N", 0.59, 0.3778, 0.1104], ["O", 0.6171, 0.7417, 0.8312], ["Sr", 0.744, 0.4271, 0.006], ["O", 0.6836, 0.2728, 0.6755], ["Sr", 0.9131, 0.2001, 0.5516], ["Sr", 0.4083, 0.6759, 0.2866], ["O", 0.3774, 0.368, 0.9093], ["N", 0.8681, 0.3139, 0.8842], ["O", 0.492, 0.5232, 0.4136], ["O", 0.1397, 0.4021, 0.768], ["Sr", 0.9523, 0.7648, 0.075], ["In", 0.5597, 0.5992, 0.7627], ["O", 0.8703, 0.5924, 0.0249], ["Sr", 0.284, 0.312, 0.655], ["Sr", 0.1319, 0.5826, 0.4147], ["In", 0.8892, 0.7604, 0.3465], ["N", 0.467, 0.9293, 0.9215], ["O", 0.3462, 0.8058, 0.138], ["Sr", 0.0254, 0.2252, 0.771], ["Sr", 0.1656, 0.8182, 0.2328], ["O", 0.2649, 0.4532, 0.5094], ["Sr", 0.0818, 0.265, 0.2152], ["N", 0.9155, 0.8791, 0.2395], ["N", 0.7933, 0.943, 0.9703], ["Sr", 0.7984, 0.4235, 0.7163], ["Sr", 0.8181, 0.2112, 0.3013], ["O", 0.7896, 0.7995, 0.4761], ["N", 0.9411, 0.6159, 0.3871], ["N", 0.0803, 0.1416, 0.9343], ["Sr", 0.4356, 0.8107, 0.7577], ["In", 0.0479, 0.4917, 0.6618], ["O", 0.0324, 0.3739, 0.0712], ["O", 0.5723, 0.9754, 0.6761], ["In", 0.3982, 0.54, 0.555], ["O", 0.1824, 0.5458, 0.9493], ["Sr", 0.4586, 0.0759, 0.7939], ["Sr", 0.4688, 0.5042, 0.0214], ["In", 0.9456, 0.2314, 0.0063], ["Sr", 0.1993, 0.3089, 0.9572], ["In", 0.3953, 0.1807, 0.4518], ["Sr", 0.6988, 0.9, 0.7964], ["Sr", 0.6483, 0.1317, 0.5496], ["O", 0.3982, 0.6613, 0.8963], ["O", 0.4419, 0.0709, 0.1494], ["N", 0.3918, 0.147, 0.6139], ["Sr", 0.4522, 0.2563, 0.0596], ["In", 0.839, 0.9928, 0.1244], ["O", 0.3681, 0.5393, 0.1712], ["N", 0.6531, 0.4986, 0.846], ["Sr", 0.0029, 0.4919, 0.9191], ["N", 0.9465, 0.1252, 0.1426], ["N", 0.1914, 0.0224, 0.2008], ["Sr", 0.5403, 0.3366, 0.8046], ["Sr", 0.2977, 0.5216, 0.8113], ["In", 0.0875, 0.0428, 0.0698], ["Sr", 0.3387, 0.4225, 0.3203], ["O", 0.894, 0.0829, 0.7176], ["O", 0.6563, 0.2725, 0.4073], ["Sr", 0.95, 0.5186, 0.2013], ["Sr", 0.6989, 0.9313, 0.3585], ["O", 0.0954, 0.88, 0.0063], ["O", 0.7051, 0.0507, 0.2053], ["Sr", 0.5145, 0.7687, 0.9991], ["Sr", 0.7941, 0.6662, 0.8635], ["Sr", 0.1947, 0.7927, 0.5493], ["O", 0.5552, 0.792, 0.3316], ["O", 0.8653, 0.8204, 0.7378], ["O", 0.9866, 0.2078, 0.3779], ["N", 0.477, 0.6615, 0.633]]}, "structure_after_r2scan": {"lattice_angstrom": [[12.333, -0.016, 0.119], [-0.016, 12.974, 0.3], [0.119, 0.3, 12.827]], "sites_fractional": [["Sr", 0.225, 0.7158, 0.99], ["Sr", 0.1773, 0.0292, 0.6237], ["Sr", 0.1965, 0.497, 0.1215], ["O", 0.1294, 0.6365, 0.5962], ["In", 0.4498, 0.9785, 0.5779], ["In", 0.874, 0.4913, 0.4473], ["In", 0.2888, 0.1467, 0.2095], ["Sr", 0.3823, 0.9182, 0.3191], ["Sr", 0.0624, 0.0175, 0.3656], ["Sr", 0.7563, 0.1756, 0.8142], ["O", 0.2545, 0.7464, 0.3633], ["O", 0.2653, 0.282, 0.1132], ["O", 0.0409, 0.8964, 0.5503], ["Sr", 0.6222, 0.6845, 0.4855], ["O", 0.7321, 0.5268, 0.5338], ["O", 0.1273, 0.4417, 0.29], ["O", 0.2477, 0.993, 0.4491], ["Sr", 0.5469, 0.1698, 0.2786], ["O", 0.9359, 0.5717, 0.7443], ["Sr", 0.6465, 0.4367, 0.2835], ["O", 0.3254, 0.8993, 0.6601], ["N", 0.3094, 0.235, 0.3399], ["O", 0.8373, 0.4113, 0.3083], ["Sr", 0.9635, 0.9623, 0.8621], ["Sr", 0.8559, 0.9494, 0.595], ["N", 0.5002, 0.0359, 0.4252], ["O", 0.7899, 0.0812, 0.4683], ["O", 0.0922, 0.6635, 0.1296], ["O", 0.4438, 0.4178, 0.6533], ["N", 0.966, 0.4002, 0.5587], ["O", 0.574, 0.1733, 0.9005], ["O", 0.1219, 0.2022, 0.6012], ["Sr", 0.6003, 0.3949, 0.5319], ["Sr", 0.9482, 0.724, 0.6142], ["Sr", 0.3253, 0.9625, 0.0401], ["Sr", 0.6085, 0.0358, 0.0412], ["Sr", 0.1247, 0.3201, 0.4471], ["N", 0.5881, 0.3698, 0.1197], ["O", 0.6209, 0.7369, 0.8303], ["Sr", 0.7459, 0.4233, 0.0012], ["O", 0.6912, 0.2788, 0.6651], ["Sr", 0.9139, 0.2044, 0.5489], ["Sr", 0.4135, 0.6794, 0.2762], ["O", 0.3846, 0.3771, 0.9019], ["N", 0.8703, 0.3196, 0.8745], ["O", 0.498, 0.528, 0.4091], ["O", 0.15, 0.4005, 0.7572], ["Sr", 0.9334, 0.774, 0.07], ["In", 0.5582, 0.5997, 0.7643], ["O", 0.8628, 0.5943, 0.0207], ["Sr", 0.2889, 0.3041, 0.6416], ["Sr", 0.1428, 0.5885, 0.4062], ["In", 0.8872, 0.7728, 0.3548], ["N", 0.4855, 0.926, 0.9272], ["O", 0.3463, 0.7997, 0.1259], ["Sr", 0.0302, 0.2362, 0.7621], ["Sr", 0.1509, 0.8152, 0.2136], ["O", 0.2695, 0.4544, 0.4939], ["Sr", 0.0782, 0.2735, 0.213], ["N", 0.9332, 0.8825, 0.2396], ["N", 0.7983, 0.9437, 0.9912], ["Sr", 0.8039, 0.4343, 0.7049], ["Sr", 0.8181, 0.2034, 0.3055], ["O", 0.7853, 0.8073, 0.4823], ["N", 0.9474, 0.627, 0.3751], ["N", 0.0867, 0.1458, 0.9268], ["Sr", 0.4414, 0.8037, 0.7697], ["In", 0.06, 0.4962, 0.6511], ["O", 0.0296, 0.3759, 0.0621], ["O", 0.5864, 0.982, 0.6795], ["In", 0.3978, 0.5413, 0.5491], ["O", 0.1853, 0.5436, 0.9394], ["Sr", 0.46, 0.0713, 0.7972], ["Sr", 0.4693, 0.5022, 0.0168], ["In", 0.9464, 0.2363, 0.9984], ["Sr", 0.1991, 0.3199, 0.9454], ["In", 0.3492, 0.1321, 0.458], ["Sr", 0.6922, 0.9031, 0.823], ["Sr", 0.6284, 0.1446, 0.5469], ["O", 0.4033, 0.6571, 0.8983], ["O", 0.4368, 0.0863, 0.1424], ["N", 0.3845, 0.1336, 0.6215], ["Sr", 0.4591, 0.2562, 0.0379], ["In", 0.8426, 0.9991, 0.141], ["O", 0.3727, 0.5406, 0.1696], ["N", 0.6546, 0.4954, 0.8422], ["Sr", 0.0024, 0.4988, 0.9142], ["N", 0.9454, 0.1361, 0.1374], ["N", 0.1905, 0.0158, 0.1955], ["Sr", 0.5435, 0.34, 0.7942], ["Sr", 0.302, 0.5263, 0.7976], ["In", 0.0851, 0.0484, 0.0677], ["Sr", 0.3575, 0.4148, 0.3152], ["O", 0.9012, 0.0897, 0.718], ["O", 0.6326, 0.2793, 0.3948], ["Sr", 0.9538, 0.528, 0.1992], ["Sr", 0.6757, 0.9384, 0.3702], ["O", 0.0957, 0.8869, 0.0062], ["O", 0.6997, 0.0611, 0.2175], ["Sr", 0.5157, 0.7635, 0.0095], ["Sr", 0.7986, 0.6635, 0.8514], ["Sr", 0.2185, 0.8036, 0.5367], ["O", 0.5437, 0.7979, 0.3443], ["O", 0.8674, 0.8282, 0.7587], ["O", 0.0015, 0.195, 0.3776], ["N", 0.4654, 0.6591, 0.6368]]}, "run_times": ["r²SCAN and HSE06 on the channel's crystal in our DFT code (8 atoms): 8 s on 16 vCPUs (Intel Xeon).", "melt, quench and vibrations of the glass with PET-MAD, 6 runs (106 atoms): 1,932 to 2,002 s each on 4 vCPUs (AMD EPYC).", "r²SCAN relaxation of the glass in our DFT code, 4 runs (106 atoms): 454 to 1,324 s each on 16 vCPUs (Intel Xeon).", "levels of the glass in our DFT code, once with HSE06 and twice with dielectric-dependent PBE0, 4 runs (106 atoms): 477 to 804 s each on 16 vCPUs (Intel Xeon).", "r²SCAN relaxation of the glass in our DFT code, with no result, 2 runs: 532 to 666 s each on 16 vCPUs (Intel Xeon).", "melt and quench of the insulator on the channel with PET-MAD, 10 runs (278 atoms): 475 to 4,343 s each on 16 vCPUs (AMD EPYC, Intel Xeon).", "r²SCAN relaxation of the stack in our DFT code, 10 runs (374 atoms): 410 to 1,245 s each on 16 vCPUs (Intel Xeon)."]}